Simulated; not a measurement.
{"formula": "BaCaLa2In4", "space_group": "R-3m", "property": "relaxed structure and formation energy", "method": {"name": "r²SCAN", "program": "dft", "known_error": "On alloys and other crystals with few anions or none in our tests, it missed measured formation enthalpies by 0.05 eV per atom and volumes by 1.5% on average. Its competing phases and elements may have used any of our builds. Put on one zero, their energies agreed within 0.13 meV per atom in nine of ten, but about one magnetic run in fifty ended in another state."}, "notes": ["A learned potential took the relaxation's first steps, and DFT finished it. No distortion of lower symmetry was looked for, except any that an order of spins or orbitals brings, so the crystal may be unstable against one.", "The hull is built from a list of measured and predicted phases of these elements, in the same method. Most of those were relaxed by a learned potential and then loosely by DFT, which in a few left the potential's cell as it was.", "The states at the Fermi level are averaged over about 0.1 eV.", "A label such as In1 counts that element's sites, in the structure's order.", "Our list of phases has no other structure of this formula, so none was compared."], "values": {"formation_energy_eV_per_atom": -0.549, "energy_above_hull_meV_per_atom": 75, "cohesive_energy_eV_per_atom": 3.25, "band_gap_eV": 0.0, "states_at_fermi_level_per_eV_per_atom": 0.62, "unenhanced_sommerfeld_coefficient_mJ_per_K2_per_mol_of_atoms": 1.45, "density_g_per_cm3": 5.87, "volume_Å3_per_atom": 32.32, "magnetic_order": "none", "dimensions_of_bonding": 3, "is_polar": false, "nearest_neighbours_Å": {"La–In": 3.34, "Ca–In": 3.35, "Ba–In": 3.52}, "neighbours": {"Ba": "8 In (6 at 3.52 and 2 at 3.60 Å) and 6 La at 4.08 Å", "Ca": "8 In (2 at 3.35 and 6 at 3.44 Å) and 6 La at 3.95 Å", "La": "8 In at 3.34 to 3.79 Å, 3 Ca at 3.95 Å and 3 Ba at 4.08 Å", "In1": "4 La (1 at 3.34 and 3 at 3.45 Å), 3 Ca at 3.44 Å and 1 Ba at 3.60 Å", "In2": "1 Ca at 3.35 Å, 4 La (3 at 3.44 and 1 at 3.79 Å) and 3 Ba at 3.52 Å"}, "shortest_distances_of_other_pairs_Å": {"In–In": 3.93}, "lowest_mixture_of_other_formulas": [{"formula": "BaIn2", "space_group": "Imma", "share_of_atoms": 0.375, "formation_energy_eV_per_atom": -0.655, "structure_is_from": "the Materials Project"}, {"formula": "CaLaIn", "space_group": "P6_3/mmc", "share_of_atoms": 0.375, "formation_energy_eV_per_atom": -0.569, "structure_is_from": "OQMD"}, {"formula": "LaIn", "space_group": "I4/mmm", "share_of_atoms": 0.25, "formation_energy_eV_per_atom": -0.66, "structure_is_from": "our own calculations"}], "energy_above_that_mixture_meV_per_atom": 75}, "structure": {"cell": {"a": 5.639, "c": 28.166}, "sites": [["Ba", "3a", 0, 0, 0], ["Ca", "3b", 0, 0, 0.5], ["La", "6c", 0, 0, 0.2463], ["In", "6c", 0, 0, 0.1277], ["In", "6c", 0, 0, 0.381]], "relaxed_in": "r²SCAN", "before_relaxation": {"source": "a calculated one from the Alexandria database", "space_group": "R-3m", "cell": {"a": 5.654, "c": 28.057}, "sites": [["Ba", "3a", 0, 0, 0], ["Ca", "3b", 0, 0, 0.5], ["La", "6c", 0, 0, 0.2465], ["In", "6c", 0, 0, 0.1275], ["In", "6c", 0, 0, 0.3795]]}}, "notes_on_the_results": {"notes": ["The formation energy is relative to bcc Ba, fcc Ca, double hcp La and tetragonal In.", "No lower state came from starting with parallel or opposed spins."]}, "run_times": {"relaxation_and_ground_state": ["The learned potential PET-MAD, first guess at the structure, which DFT may not use (8 atoms): 10 s on 4 vCPUs (Intel Xeon).", "r²SCAN single point, 7 runs (8 atoms): from 5 s (200 k-points, light settings) to 21 s (196 k-points, spin-polarised, light settings) on 4 vCPUs, summing to 97 s.", "r²SCAN single point, 4 runs (16 atoms, spin-polarised, light settings): from 7 s (98 k-points) to 14 s (100 k-points) on 16 vCPUs (AMD EPYC), summing to 48 s.", "r²SCAN relaxation (8 atoms, 196 k-points, 4 steps): 6 s on 16 vCPUs (AMD EPYC).", "r²SCAN single point with band energies (8 atoms, 196 k-points, bands at 98 k-points): 8 s on 16 vCPUs (AMD EPYC).", "Together these used 24 vCPU-minutes."]}}